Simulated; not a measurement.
{"formula": "La2Au3ZnGe4", "space_group": "P-4m2", "property": "orbital make-up of the electronic states", "method": {"name": "r²SCAN, with Löwdin's projections of the states", "program": "our DFT code", "known_error": "In our tests on 61 crystals, our DFT code and VASP agreed within 0.05 eV on a centre and 1 point on a share nine times in ten, but another choice of orbitals often changes a share by 10 to 60% of itself, and typically moves a centre by 0.1 eV, or by 0.3 for an early metal's d and 0.7 for a metal's p."}, "notes": ["Our DFT code projects the states on free atoms' orbitals, made orthogonal by Löwdin's method, and our own script averages over energy, so counts and shares are approximate.", "A shell's centre is the mean energy of the middle 80% of its filled states, over all its element's atoms, and its marks are the means around their 10% and 90% points. Its count includes its share of the bonds, so a formally empty shell has one too.", "In our tests against measurement (in arXiv:1505.05245 and arXiv:2007.11150), r²SCAN put the d states of Zn and Cd 1.6 to 3.2 eV too high.", "Energies are from the Fermi level, and states are counted down to −12 eV, or −17 for La 5d, Zn 3d, Ge 4s and Ge 4p. A shell may have gaps between its marks, so its centre is a mean and needn't be a level. Weight in a distant band can pull a mark far out, and the centre too.", "Densities of states are of both spins, and are converged to about 5%, except beside narrow peaks and in dips. Those at the Fermi level are averaged over about 0.1 eV, so beside a steep edge they take in its tail.", "The rest of the states lies in shells that aren't named, such as most elements' outer s, or in no orbital, as between the atoms. Most metals' empty p shells aren't projected on, so their neighbours' counts and shares take in part of that weight.", "The d shell of La is wide enough to take in part of the neighbours' states, so its weight in the filled states and at the Fermi level can be too high.", "The f shell of La is empty in the free atom, so its count is mixed in from other states, and its weight in the filled states and at the Fermi level depends much on the projection.", "These states are calculated without spin–orbit coupling, which would split Au 5d."], "values": {"filled_shells": {"La 5d": {"electrons_per_atom": 2.2, "centre_eV": -2.83, "lower_mark_eV": -8.2, "upper_mark_eV": -0.5}, "La 4f": {"electrons_per_atom": 0.2, "centre_eV": -1.86, "lower_mark_eV": -5.9, "upper_mark_eV": -0.2}, "Au 5d": {"electrons_per_atom": 9.5, "centre_eV": -5.57, "lower_mark_eV": -6.8, "upper_mark_eV": -3.7}, "Zn 3d": {"electrons_per_atom": 9.9, "centre_eV": -7.77, "lower_mark_eV": -7.9, "upper_mark_eV": -7.5}, "Ge 4s": {"electrons_per_atom": 1.5, "centre_eV": -8.81, "lower_mark_eV": -11.0, "upper_mark_eV": -2.7}, "Ge 4p": {"electrons_per_atom": 3.1, "centre_eV": -3.5, "lower_mark_eV": -7.0, "upper_mark_eV": -0.8}}, "states_at_the_fermi_level_per_eV_per_atom": 0.29, "mean_states_per_eV_per_atom_in_ranges_from_the_fermi_level": {"−1.5 to 0 eV": 0.38, "−0.3 to 0 eV": 0.3, "0 to 0.3 eV": 0.25, "0 to 1.5 eV": 0.41}, "shares_at_the_fermi_level_percent": {"Ge 4p": 41, "La 5d": 27, "Au 5d": 11, "La 4f": 7, "Ge 4s": 5, "the rest": 9}, "states_at_the_fermi_level_per_eV_per_atom_of_its_element": {"La 5d": 0.38, "La 4f": 0.097, "Au 5d": 0.1, "Zn 3d": 0.01, "Ge 4s": 0.036, "Ge 4p": 0.29}}, "structure": {"cell": {"a": 4.441, "c": 10.532}, "sites": [["La", "2g", 0, 0.5, 0.2465], ["Au", "1a", 0, 0, 0], ["Au", "2g", 0, 0.5, 0.6298], ["Zn", "1b", 0.5, 0.5, 0], ["Ge", "1c", 0.5, 0.5, 0.5], ["Ge", "1d", 0, 0, 0.5], ["Ge", "2g", 0, 0.5, 0.8688]], "relaxed_in": "r²SCAN", "starting_structure": "a calculated one from the Alexandria database"}, "ground_state": {"method": "r²SCAN", "program": "our DFT code", "energy_above_hull_meV_per_atom": 9, "magnetic_order": "none"}, "notes_on_the_results": {"notes": ["Within 1.5 eV of the Fermi level the density of states, per eV and atom and averaged over about 0.1 eV, is highest (1.13) at the upper end of that range. Within 1.5 eV of the Fermi level it is lowest (0.22) at +0.75 eV."]}, "run_times": {"this_property": ["Our DFT code, r²SCAN single point with density of states (10 atoms, 256 k-points, 1,575-point k-mesh for the density of states): 34 s on 16 vCPUs (AMD EPYC)."]}}